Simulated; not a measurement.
{"formula": "K3Mg2PdF9", "space_group": "P-3m1", "property": "magnetic ground state among collinear orders", "method": {"name": "r²SCAN", "program": "dft", "known_error": "On insulators without a U in our tests, it told rightly whether a magnet has a net moment or is an antiferromagnet in 124 of 135, missed measured ordered moments by 0.4 μB on average, and gave an order to 9 of 22 that really have none. Its competing phases and elements may have used any of our builds. Put on one zero, their energies agreed within 0.13 meV per atom in nine of ten, but about one magnetic run in fifty ended in another state."}, "notes": ["The moments are spins alone, and a site's is that within a sphere whose radius is about 0.4 of its atom's shortest bond.", "A label such as F2 counts that element's sites, in the structure's order.", "The nearest spins form triangles, whose three spins can't all be opposed. So a non-collinear order, which this search leaves out, may be lower."], "caution": "Some of these results are doubtful; see the notes after them.", "structure": {"cell": {"a": 5.756, "c": 7.094}, "sites": [["K", "1a", 0, 0, 0], ["K", "2d", "1/3", "2/3", 0.3386], ["Mg", "2d", "1/3", "2/3", 0.8462], ["Pd", "1b", 0, 0, 0.5], ["F", "3e", 0.5, 0, 0], ["F", "6i", 0.1741, 0.8259, 0.68]], "relaxed_in": "r²SCAN", "starting_structure": "a calculated one from the Alexandria database"}, "values": {"magnetic_order": "antiferromagnetic", "kind_of_order_is_decided_in_this_method": true, "net_moment_μB_per_formula_unit": 0.0, "site_moments_μB": {"Pd": [1.43, -1.43], "F2": [0.07, -0.07]}, "list_of_orders": [{"order": "the ground state's order (spins opposed in 2/3 of the Pd–Pd pairs at 5.76 Å and all at 7.09 Å)", "energy_meV_per_magnetic_atom": -2.7}, {"order": "spins opposed in 2/3 of the Pd–Pd pairs at 5.76 Å and none at 7.09 Å", "energy_meV_per_magnetic_atom": -2.7}, {"order": "spins opposed in none of the Pd–Pd pairs at 5.76 Å and all at 7.09 Å", "energy_meV_per_magnetic_atom": 0.0}, {"order": "parallel spins", "energy_meV_per_magnetic_atom": 0}]}, "ground_state": {"method": "r²SCAN", "program": "dft", "energy_above_hull_meV_per_atom": 15}, "notes_on_the_results": {"notes": ["By their coarse meshes of k-points, the list's energies can be several meV off.", "Spins are opposed in 2/3 of the Pd–Pd pairs at 5.76 Å and in all at 7.09 Å. The spins form alternating (011) layers, 4.1 Å apart.", "This is the lowest state found from five collinear starts. The list's distances and energies, per Pd, are from rougher runs with fewer k-points, on the structure relaxed from parallel spins. With the full k-points, and relaxed only where that promised a gain, this state lies 2.7 meV per Pd below parallel spins. Relaxing this order promised next to no gain, so its structure is the one to which the parallel start relaxed. The list leaves out the state without moments, which lies at +1195.", "Without a U, the gap in r²SCAN of a compound with moments on an open d shell can be several times too narrow."]}}